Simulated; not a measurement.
{"series": "Responses to fields and strains: HfO2 with 2n Al on cation sites and n anion vacancies, in a cell of 32 formula units, as a (001) film at +2% strain", "what_changes": "the number n", "about": "These values are gathered from the members' own records, and the series may have further members that aren't given here. A pair of members is compared in the methods that have both. The methods disagree on it if two put it in opposite orders, each by more than any stated margin, and it's otherwise too close to tell if one is within that margin. Signs are counted likewise. A percentage is null where the mean size is within the margin. Agreement between methods doesn't show that they're right.", "quantities": [{"quantity": "the polar phase's static permittivity normal to the film", "methods_and_checks": ["DFT, for one domain at 0 K, from structures that the learned potential PET-MAD proposed. Each functional has its own relaxations. Against measurements, the static permittivity of stress-free cells in r²SCAN+rVV10 had errors of −31 to +145% (8 values) in HfO2 and its alloys and −11 to +27% (6 values) in ZrO2 and its alloys."], "members": [{"member": "n = 0 (Hf32O64)", "r²SCAN+rVV10": 23.1, "r²SCAN": 24.3, "PBEsol": 24.2, "LDA": 22.4}, {"member": "n = 1 (Hf30Al2O63)", "r²SCAN+rVV10": 26.0, "PBEsol": 27.0, "LDA": 25.4}, {"member": "n = 2 (Hf28Al4O62)", "note": "Its own record lists a doubt. Of two searches for the stress-free polar phase, before any neutral vacancy was added, the less distorted cell was kept, which lay 17% of the way to another phase or variant. The other, at 26%, was 27 meV per formula unit lower in r²SCAN+rVV10.", "r²SCAN+rVV10": 28.0, "PBEsol": 29.3, "LDA": 26.1}], "agreement": {"margin": 0.3, "all methods": {"on_each_member's_sign": {"agree": 3, "disagree": 0}, "on_each_pair's_order": {"agree": 3, "disagree": 0}}, "PBEsol against r²SCAN+rVV10": {"on_each_member's_sign": {"agree": 3, "disagree": 0}, "on_each_pair's_order": {"agree": 3, "disagree": 0}, "mean_difference": 1.13, "mean_absolute_difference_as_percent_of_the_mean_size": 4.4, "mean_absolute_difference_in_changes_between_members_as_percent_of_their_mean_size": 6.1}, "LDA against r²SCAN+rVV10": {"on_each_member's_sign": {"agree": 3, "disagree": 0}, "on_each_pair's_order": {"agree": 3, "disagree": 0}, "mean_difference": -1.07, "mean_absolute_difference_as_percent_of_the_mean_size": 4.2, "mean_absolute_difference_in_changes_between_members_as_percent_of_their_mean_size": 26.5}}}, {"quantity": "the polar phase's e33, in C/m²", "methods_and_checks": ["DFT, for one domain at 0 K, from structures that the learned potential PET-MAD proposed. Each functional has its own relaxations. Signs are for an axis along the polarisation, as counted from the fluorite structure. This quantity wasn't checked against measurements in HfO2 or ZrO2."], "members": [{"member": "n = 0 (Hf32O64)", "r²SCAN+rVV10": -2.03, "r²SCAN": -2.03, "PBEsol": -1.98, "LDA": -2.03}, {"member": "n = 1 (Hf30Al2O63)", "r²SCAN+rVV10": -1.79, "PBEsol": -1.77, "LDA": -1.78}, {"member": "n = 2 (Hf28Al4O62)", "note": "Its own record lists a doubt. Of two searches for the stress-free polar phase, before any neutral vacancy was added, the less distorted cell was kept, which lay 17% of the way to another phase or variant. The other, at 26%, was 27 meV per formula unit lower in r²SCAN+rVV10.", "PBEsol": -2.6, "LDA": -2.28}]}, {"quantity": "the polar phase's d33 with its plane clamped, in pm/V", "methods_and_checks": ["DFT, for one domain at 0 K, from structures that the learned potential PET-MAD proposed. Each functional has its own relaxations. Signs are for an axis along the polarisation, as counted from the fluorite structure. This quantity wasn't checked against measurements in HfO2 or ZrO2."], "members": [{"member": "n = 0 (Hf32O64)", "r²SCAN+rVV10": -5.47, "r²SCAN": -5.44, "PBEsol": -5.57, "LDA": -5.54}, {"member": "n = 1 (Hf30Al2O63)", "r²SCAN+rVV10": -4.84, "PBEsol": -5.03, "LDA": -4.89}, {"member": "n = 2 (Hf28Al4O62)", "note": "Its own record lists a doubt. Of two searches for the stress-free polar phase, before any neutral vacancy was added, the less distorted cell was kept, which lay 17% of the way to another phase or variant. The other, at 26%, was 27 meV per formula unit lower in r²SCAN+rVV10. The polar phase's softest strain has a modulus of 16 GPa in r²SCAN+rVV10, 12 GPa in PBEsol and 34 GPa in LDA, so the constants d that involve it are uncertain.", "PBEsol": -10.03, "LDA": -7.02}]}, {"quantity": "the monoclinic phase's static permittivity normal to the film, with its long axis (when stress-free) in the film's plane and its twofold axis in the film's plane", "methods_and_checks": ["DFT, for one domain at 0 K, from structures that the learned potential PET-MAD proposed. Each functional has its own relaxations. Against measurements, the static permittivity of stress-free cells in r²SCAN+rVV10 had errors of −31 to +145% (8 values) in HfO2 and its alloys and −11 to +27% (6 values) in ZrO2 and its alloys."], "members": [{"member": "n = 0 (Hf32O64)", "r²SCAN+rVV10": 19.7, "r²SCAN": 20.2, "PBEsol": 20.9, "LDA": 20.0}, {"member": "n = 1 (Hf30Al2O63)", "r²SCAN+rVV10": 19.2, "r²SCAN": 19.6, "PBEsol": 20.2, "LDA": 19.4}, {"member": "n = 2 (Hf28Al4O62)", "r²SCAN+rVV10": 20.2, "r²SCAN": 20.8, "PBEsol": 21.4, "LDA": 19.6}], "agreement": {"margin": 0.2, "all methods": {"on_each_member's_sign": {"agree": 3, "disagree": 0}, "on_each_pair's_order": {"agree": 1, "disagree": 1, "too_close_to_tell": 1}}, "r²SCAN against r²SCAN+rVV10": {"on_each_member's_sign": {"agree": 3, "disagree": 0}, "on_each_pair's_order": {"agree": 3, "disagree": 0}, "mean_difference": 0.5, "mean_absolute_difference_as_percent_of_the_mean_size": 2.5, "mean_absolute_difference_in_changes_between_members_as_percent_of_their_mean_size": 20.0}, "PBEsol against r²SCAN+rVV10": {"on_each_member's_sign": {"agree": 3, "disagree": 0}, "on_each_pair's_order": {"agree": 3, "disagree": 0}, "mean_difference": 1.13, "mean_absolute_difference_as_percent_of_the_mean_size": 5.8, "mean_absolute_difference_in_changes_between_members_as_percent_of_their_mean_size": 20.0}, "LDA against r²SCAN+rVV10": {"on_each_member's_sign": {"agree": 3, "disagree": 0}, "on_each_pair's_order": {"agree": 1, "disagree": 1, "too_close_to_tell": 1}, "mean_difference": -0.0333, "mean_absolute_difference_as_percent_of_the_mean_size": 1.9, "mean_absolute_difference_in_changes_between_members_as_percent_of_their_mean_size": 90.0}}}, {"quantity": "the tetragonal phase's static permittivity normal to the film, with its fourfold axis in the film's plane", "methods_and_checks": ["DFT, for one domain at 0 K, from structures that the learned potential PET-MAD proposed. Each functional has its own relaxations. Against measurements, the static permittivity of stress-free cells in r²SCAN+rVV10 had errors of −31 to +145% (8 values) in HfO2 and its alloys and −11 to +27% (6 values) in ZrO2 and its alloys."], "members": [{"member": "n = 1 (Hf30Al2O63)", "note": "In every method the tetragonal cell has distorted with the cell's own period, and only 34 to 50% of the Hf and Zr that could have eight bonds keep them. That can halve its permittivity.", "r²SCAN+rVV10": 34.5, "r²SCAN": 37.3, "PBEsol": 36.5, "LDA": 34.8}, {"member": "n = 2 (Hf28Al4O62)", "note": "In every method the tetragonal cell has distorted with the cell's own period, and only 29 to 33% of the Hf and Zr that could have eight bonds keep them. That can halve its permittivity.", "r²SCAN+rVV10": 26.6, "r²SCAN": 28.4, "PBEsol": 29.0, "LDA": 28.8}], "agreement": {"margin": 0.3, "all methods": {"on_each_member's_sign": {"agree": 2, "disagree": 0}, "on_each_pair's_order": {"agree": 1, "disagree": 0}}, "r²SCAN against r²SCAN+rVV10": {"on_each_member's_sign": {"agree": 2, "disagree": 0}, "on_each_pair's_order": {"agree": 1, "disagree": 0}, "mean_difference": 2.3, "mean_absolute_difference_as_percent_of_the_mean_size": 7.5, "mean_absolute_difference_in_changes_between_members_as_percent_of_their_mean_size": 12.7}, "PBEsol against r²SCAN+rVV10": {"on_each_member's_sign": {"agree": 2, "disagree": 0}, "on_each_pair's_order": {"agree": 1, "disagree": 0}, "mean_difference": 2.2, "mean_absolute_difference_as_percent_of_the_mean_size": 7.2, "mean_absolute_difference_in_changes_between_members_as_percent_of_their_mean_size": 5.1}, "LDA against r²SCAN+rVV10": {"on_each_member's_sign": {"agree": 2, "disagree": 0}, "on_each_pair's_order": {"agree": 1, "disagree": 0}, "mean_difference": 1.25, "mean_absolute_difference_as_percent_of_the_mean_size": 4.1, "mean_absolute_difference_in_changes_between_members_as_percent_of_their_mean_size": 24.1}}}]}